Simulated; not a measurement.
{"formula": "ScRe2O6", "space_group": "P2_1/c", "property": "electric field gradients and quadrupole couplings", "method": {"name": "r²SCAN", "program": "dft", "known_error": "In our tests on 74 crystals, 83 quadrupole couplings of various elements lay typically 10% from the measured ones, and within 25% four times in five, though small ones can be far off."}, "notes": ["The gradients are for atoms at rest. Vzz is the tensor's principal value of largest size. A coupling is the size of eQVzz/h, for the isotope's tabulated quadrupole moment Q (Stone, IAEA, INDC(NDS)-0833, 2021). A site's number counts its element's sites in the structure's order. The gradients are calculated with harder PAW data than usual, which can change the gradients at elements other than Re by about a tenth.", "Spin–orbit coupling is left out, which can move the gradients at and beside Re. In our tests it moved some heavy elements' by next to nothing, and Bi's in Bi₂Se₃ by over half."], "caution": "Some of these results are doubtful; see the notes after them.", "structure": {"cell": {"a": 7.485, "b": 4.815, "c": 5.613, "beta": 97.89}, "sites": [["Sc", "2a", 0, 0, 0], ["Re", "4e", 0.3509, 0.0093, 0.3722], ["O", "4e", 0.1185, 0.6753, 0.8261], ["O", "4e", 0.2536, 0.2175, 0.0793], ["O", "4e", 0.4299, 0.7328, 0.1579]], "relaxed_in": "r²SCAN", "starting_structure": "a calculated one from the Materials Project"}, "values": {"sites": {"Sc": {"Vzz_1e21_V_per_m2": 4.59, "asymmetry": 0.39, "isotope": "45Sc", "quadrupole_coupling_size_MHz": 24.4, "highest_NQR_line_MHz": 5.16}, "Re": {"Vzz_1e21_V_per_m2": -9.67, "asymmetry": 0.45, "Vzz_axis": "towards a neighbouring O", "isotope": "187Re", "quadrupole_coupling_size_MHz": 454, "highest_NQR_line_MHz": 131}, "O1": {"Vzz_1e21_V_per_m2": 5.15, "asymmetry": 0.12, "isotope": "17O", "quadrupole_coupling_size_MHz": 3.19, "highest_NQR_line_MHz": 0.955}, "O2": {"Vzz_1e21_V_per_m2": 5.76, "asymmetry": 0.14, "isotope": "17O", "quadrupole_coupling_size_MHz": 3.57, "highest_NQR_line_MHz": 1.07}, "O3": {"Vzz_1e21_V_per_m2": 5.05, "asymmetry": 0.91, "isotope": "17O", "quadrupole_coupling_size_MHz": 3.12, "highest_NQR_line_MHz": 0.839}}}, "ground_state": {"method": "r²SCAN", "program": "dft", "energy_above_hull_meV_per_atom": 4, "magnetic_order": "none"}, "notes_on_the_results": {"notes": ["By Löwdin's projections, Re's d orbitals hold 4.98 electrons, and dxy + dx²−y² − (dxz + dyz)/2 − dz² is −0.09, with z along the axis of Vzz. These counts move charge from anions to cations, so they compare only between sites with like neighbours, and to about 0.03 electron. A positive imbalance makes Vzz more positive, but uneven p orbitals, which aren't counted, often outweigh it.", "At Sc, O1, O2 and O3, a coarser mesh of k-points may change the gradient by up to a quarter, or by 0.04 × 10²¹ V/m² where it is small.", "Where the asymmetry is near 1, Vzz's sign and axis say little."]}, "run_times": {"this_property": ["r²SCAN single point with electric field gradients, 2 runs (18 atoms, 800 eV cutoff): 46 s (450 k-points) and 75 s (924 k-points) on 16 vCPUs (AMD EPYC).", "r²SCAN single point (18 atoms, 450 k-points): 22 s on 16 vCPUs (AMD EPYC).", "Together these used 38 vCPU-minutes."]}}